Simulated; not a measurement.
{"formula": "Sc2Hf4C3S3", "space_group": "C2/c", "property": "plasma frequency and Fermi velocity", "method": {"name": "r²SCAN", "program": "The DFT code and BoltzTraP2 26.3.1", "known_error": "In our tests on 28 metals, its plasma frequencies missed the measured ones by 13% in the median and were mostly too high, most of all in the magnets Fe and FeSn, at 1.7 and 2.6 times the measured."}, "notes": ["BoltzTraP2 interpolated the bands from 168 irreducible k-points. The sums over the Fermi surface are at 300 K, without spin–orbit coupling. The plasma frequency is Drude's, unscreened. All electrons are taken to have one mean free path λ, which isn't calculated. Correlations that make electrons heavier are left out."], "values": {"plasma_frequency_eV": 3.85, "rms_fermi_velocity_1e5_m_per_s": 4.87, "resistivity_times_mean_free_path_1e-16_ohm_m2": 17.1, "lowest_plasma_frequency_eV": 1.19, "highest_plasma_frequency_eV": 4.66, "resistivity_times_mean_free_path_along_best_axis_1e-16_ohm_m2": 11.8, "resistivity_times_mean_free_path_along_worst_axis_1e-16_ohm_m2": 133}, "structure": {"cell": {"a": 10.183, "b": 5.884, "c": 12.463, "beta": 105.85}, "sites": [["Sc", "8f", 0.0465, 0.0814, 0.8967], ["Hf", "8f", 0.1164, 0.4119, 0.0994], ["Hf", "8f", 0.2191, 0.4192, 0.4006], ["C", "4c", 0.25, 0.25, 0], ["C", "8f", 0.0851, 0.2552, 0.5], ["S", "4e", 0, 0.5819, 0.25], ["S", "8f", 0.1675, 0.0842, 0.2504]], "relaxed_in": "r²SCAN", "starting_structure": "a calculated one from the Open Quantum Materials Database"}, "ground_state": {"method": "r²SCAN", "program": "dft", "energy_above_hull_meV_per_atom": 42, "magnetic_order": "none"}, "notes_on_the_results": {"notes": ["The plasma frequency is 4.66 eV along a, 4.63 along b and 1.19 normal to the ab plane, with a root mean square of 3.85. On their own k-mesh, these sums have 0.36 states per eV and atom at the Fermi level.", "The resistivity times λ is 11.8 × 10⁻¹⁶ Ω m² along a, 12.0 along b and 133 normal to the ab plane, with a harmonic mean of 17.1."]}, "run_times": {"this_property": ["r²SCAN single point with band energies, 3 runs (24 atoms, 144 k-points): from 27 s (bands at 72 k-points) to 1.9 min (bands at 320 k-points) on 16 vCPUs (Intel Xeon), summing to 3.0 min.", "BoltzTraP2, band interpolation and Boltzmann transport, 2 runs (24 atoms, 7 bands): 2 s (72 irreducible k-points) and 3 s (168 irreducible k-points) on 4 vCPUs (AMD EPYC).", "Together these used 49 vCPU-minutes."]}}